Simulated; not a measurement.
{"formula": "Tl2HfI5Cl", "space_group": "I4mm", "property": "band gap", "method": {"name": "HSE06, without phonons or spin–orbit coupling, but for the values that name the coupling", "program": "dft", "known_error": "In our tests on ten halides of Tl or Pb, HSE06 without spin–orbit coupling missed the measured gap by 0.3 eV on average, either way."}, "notes": ["The change that spin–orbit coupling makes to the gap is from HSE06 made self-consistent with it.", "In our tests on five halides of Tl or Pb, HSE06's gap with the coupling was 0.4 to 1.0 eV narrower than the measured one.", "Coordinates of k are in the reciprocal axes of the conventional cell."], "caution": "The crystal's structure or ground state is in some doubt; see the notes after the results.", "values": {"band_gap_eV": 2.51, "gap_type": "indirect", "valence_top_at": "zone-boundary point k = (0.5, 0.5, 0)", "conduction_bottom_at": "Γ", "least_direct_gap_eV": 2.55, "least_direct_gap_at": "Γ", "band_gap_with_spin_orbit_eV": 2.29, "gap_type_with_spin_orbit": "direct, or nearly so", "least_direct_gap_with_spin_orbit_eV": 2.29}, "structure": {"cell": {"a": 8.081, "c": 10.453}, "sites": [["Tl", "4b", 0, 0.5, 0], ["Hf", "2a", 0, 0, 0.2332], ["I", "2a", 0, 0, 0.9651], ["I", "8c", 0.2488, 0.2488, 0.2227], ["Cl", "2a", 0, 0, 0.4619]], "relaxed_in": "r²SCAN+rVV10", "starting_structure": "a calculated one from the Alexandria database"}, "ground_state": {"method": "r²SCAN+rVV10", "program": "dft", "energy_above_hull_meV_per_atom": 46, "band_gap_eV": 1.92, "band_gap_with_spin_orbit_eV": 1.74, "magnetic_order": "none"}, "notes_on_the_results": {"notes": ["The remaining notes are on the crystal's structure and ground state.", "The crystal's relaxation moved far from the starting structure.", "The crystal's strongest bonds, judged by their lengths, formed layers before its relaxation, and now form a three-dimensional network."]}, "run_times": {"this_property": ["HSE06 single point with band energies (9 atoms, 3×3×3 k-mesh, bands at 4 k-points): 49 s on 16 vCPUs (Intel Xeon).", "HSE06 single point (9 atoms, 16 k-points): 23 s on 16 vCPUs (Intel Xeon).", "HSE06+SOC single point (9 atoms, 16 k-points): 93 s on 16 vCPUs (Intel Xeon).", "Together these used 44 vCPU-minutes."]}}